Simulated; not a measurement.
{"formula": "CeYO2I2", "space_group": "P4mm", "property": "one free layer's structure and bands, and the energy to peel it off the crystal", "method": {"name": "r²SCAN+rVV10, with HSE06 for the gap that is marked so", "program": "dft", "known_error": "Layers with moments or a Hubbard U are all but untested against measurement, and in our tests of r²SCAN+rVV10 on others its exfoliation energies lay within the wide scatter of measurements for three crystals and 35% under the one measurement for a fourth, the gaps of 11 monolayers were on average a fifth narrower than tunnelling spectra give on a substrate (which itself narrows them), and the ionisation energies of three dichalcogenides were within 0.15 eV of the usual values on a substrate, so that with the narrow gaps their affinities came out 0.4 to 0.6 eV too large, while wide-gap BN's ionisation energy was 1.5 eV too small. Those tests were all without HSE06."}, "notes": ["The gap is called direct or indirect in the zone of the layer's magnetic cell.", "The f electrons may fill other orbitals in each run in HSE06, which isn't checked, so those gaps are less sure.", "The layer is polar, so its ionisation energies and affinities are for its lower face and then its upper one, by the heights in its structure.", "The layer's values leave out spin–orbit coupling, which can narrow a gap by several tenths of an eV, and move its edges, where they have I states.", "The free layer keeps the order of spins that it has within the crystal, and no other was tried.", "The shortest contact between the crystal's layers is I–I.", "The layer was relaxed with about 14 Å of vacuum between its images, keeping its symmetry, and wasn't tested for distortions or unstable vibrations. Its cell is converged to about 0.3% by its stress, with any steps made between relaxations in fixed cells.", "The space group and the ground state are the bulk crystal's, as are the sizes of the errors in the later notes, though their warnings about the method hold for the layer too.", "The remaining notes are on the crystal's structure and ground state.", "r²SCAN leaves the 4f electron of trivalent Ce at the Fermi level, which can make an insulator a metal. A partly filled 4f shell has several states in r²SCAN, and a calculation can end in one that is up to 0.1 eV per atom above the lowest.", "Beside the open 4f shell of trivalent Ce, Eu or Yb, the gap in r²SCAN+rVV10 usually opens at the 4f levels, and was 4 to 8 times too narrow in our tests on five oxides.", "r²SCAN+rVV10 can choose the wrong magnetic order, or give one to a crystal that really has none."], "caution": "Some of these results are doubtful; see the notes after them.", "structure": {"free_layer": {"layer_group_in_its_standard_setting": "p4mm", "cell": {"a": 5.672, "b": 5.672, "gamma": 90.16}, "columns": ["element", "x", "y", "height_Å", "moment_within_its_sphere_μB"], "atoms": [["Ce", 0.0, 0.0, 1.114, 0.93], ["Ce", 0.5, 0.5, 1.114, -0.93], ["Y", 0.0, 0.5, -1.147, 0.0], ["Y", 0.5, 0.0, -1.147, 0.0], ["O", 0.25, 0.25, -0.103, 0.0], ["O", 0.75, 0.75, -0.103, 0.0], ["O", 0.25, 0.75, -0.085, 0.0], ["O", 0.75, 0.25, -0.085, 0.0], ["I", 0.0, 0.0, -3.026, 0.0], ["I", 0.5, 0.5, -3.026, 0.0], ["I", 0.0, 0.5, 3.026, 0.0], ["I", 0.5, 0.0, 3.026, 0.0]], "relaxed_in": "r²SCAN+rVV10"}, "bulk_crystal": {"cell": {"a": 4.011, "c": 9.192}, "sites": [["Ce", "1a", 0, 0, 0], ["Y", "1b", 0.5, 0.5, 0.2459], ["O", "2c", 0.5, 0, 0.132], ["I", "1a", 0, 0, 0.4502], ["I", "1b", 0.5, 0.5, 0.7944]], "relaxed_in": "r²SCAN+rVV10", "starting_structure": "a calculated one from the Open Quantum Materials Database"}}, "values": {"exfoliation_energy_meV_per_Å2": 16.1, "exfoliation_energy_meV_per_atom": 43, "layer_band_gap_eV": 0.78, "layer_gap_is_direct": true, "layer_valence_top_at": "Γ", "layer_conduction_bottom_at": "Γ", "layer_band_gap_hse06_eV": 3.6, "layer_ionisation_energy_eV": [4.45, 4.22], "layer_electron_affinity_eV": [3.67, 3.43], "layer_step_in_vacuum_level_eV": 0.23, "layer_magnetic_order": "antiferromagnetic", "layer_thickness_between_outermost_nuclei_Å": 6.05, "layer_strain_when_freed_percent": 0.0, "layer_spacing_in_the_crystal_Å": 9.19, "shortest_contact_between_layers_Å": 4.25}, "ground_state": {"method": "r²SCAN+rVV10", "program": "dft", "energy_above_hull_meV_per_atom": 14, "magnetic_order": "antiferromagnetic", "kind_of_order_is_decided_in_this_method": false}, "notes_on_the_results": {"notes": ["Those differ slightly, which adds to the error of any difference between the runs, and can by itself fail a check.", "Where the edges lie is less sure than the gap, since other valleys may come close.", "In HSE06, by the DFT code, at the same positions and without spin–orbit coupling or a dipole correction, the layer's gap is 3.60 eV. The crystal's gap in HSE06 is 3.53 eV.", "In the DFT code's r²SCAN+rVV10, with no dipole correction, the layer's gap is 0.74 eV with spin–orbit coupling and 0.79 eV without. The coupling changes the layer's energy and the crystal's by amounts that differ by 12 meV per atom. Both runs with it began from free atoms, so either may have ended in another magnetic state or filling of the f orbitals, and the crystal's gap with the coupling shares that doubt. The run with the coupling was started with the spins along the layer's normal.", "A gap from a run that may have left the layer's own state isn't given as a value.", "The cell given is the layer's magnetic one, with 2 times the area of its chemical cell.", "The free layer was relaxed, and its bands calculated, starting from the f orbitals that Ce fills in the crystal. No f orbital's occupation in the relaxed layer differs from the crystal's by more than 0.01 electrons, once any turn of the ion's bonds is allowed for. Such a filling can distort the layer slightly from the symmetry that is given. Some of the runs have a Hubbard U of 10⁻⁶ eV, which only makes the DFT code report those occupations.", "The remaining notes are on the crystal's structure and ground state.", "The magnetic order is undecided, since the lowest states are too close to rank with confidence."]}, "run_times": {"this_property": ["r²SCAN+rVV10 single point, 5 runs (12 atoms, spin-polarised): from 53 s (144 k-points) to 2.5 min (36 k-points, cell with vacuum) on 16 vCPUs (Intel Xeon), summing to 8.6 min.", "r²SCAN+rVV10 single point (12 atoms, 144 k-points, spin-polarised): 72 s on 16 vCPUs (AMD EPYC).", "r²SCAN+rVV10 relaxation in a fixed cell, 3 runs (12 atoms, 36 k-points, spin-polarised, cell with vacuum): from 1.8 min (4 steps) to 3.4 min (5 steps) on 16 vCPUs (Intel Xeon), summing to 7.4 min.", "r²SCAN+rVV10 single point with band energies, 5 runs (12 atoms, spin-polarised): from 95 s to 3.9 min (both of those: 36 k-points, bands at 62 k-points, cell with vacuum) on 16 vCPUs (Intel Xeon), summing to 12 min.", "HSE06 single point with band energies, 2 runs (12 atoms, spin-polarised): 6.5 min (32 k-points, bands at 2 k-points) and 24 min (15 k-points, bands at 6 k-points, cell with vacuum) on 16 vCPUs (Intel Xeon).", "r²SCAN+rVV10+SOC single point with band energies (12 atoms, 18 k-points, bands at 9 k-points): 11 min on 16 vCPUs (Intel Xeon).", "Together these used 19 vCPU-hours."]}}